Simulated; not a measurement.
{"formula": "Sr2CaMoO6", "space_group": "P2_1/c", "property": "spin–orbit splittings at the band edges", "method": {"name": "r²SCAN with spin–orbit coupling", "program": "dft", "known_error": "In our tests on 11 semiconductors with no atom heavier than tellurium, r²SCAN's split-off energies were typically 5% under the measured ones (in Carrier and Wei, arXiv:cond-mat/0403409), while its gaps are usually too narrow, and its spin splittings have had only one test against measurement (Sakano et al., arXiv:1205.3005)."}, "notes": ["The bands, and so the gap, were made self-consistent with spin–orbit coupling, with no atom moved.", "The crystal has an inversion, which with time reversal keeps every level twofold, so no band's spins are split.", "Coordinates of k are in the reciprocal axes of the conventional cell.", "The remaining notes are on the crystal's structure and ground state.", "The gap in r²SCAN is typically 20 to 30% too narrow, by our tests."], "structure": {"cell": {"a": 5.749, "b": 5.87, "c": 9.979, "beta": 124.97}, "sites": [["Sr", "4e", 0.2582, 0.044, 0.7486], ["Ca", "2a", 0, 0, 0], ["Mo", "2d", 0.5, 0, 0.5], ["O", "4e", 0.1911, 0.0268, 0.2733], ["O", "4e", 0.2713, 0.6868, 0.04], ["O", "4e", 0.3645, 0.232, 0.0474]], "relaxed_in": "r²SCAN", "starting_structure": "a measured one from the Crystallography Open Database"}, "values": {"r²SCAN_gap_without_the_coupling_eV": 2.78, "r²SCAN_gap_with_the_coupling_eV": 2.77, "valence_top_at": "near k = (0.02, 0.33, −0.22)", "conduction_bottom_at": "Γ", "valence_spin_splitting_meV": 0, "valence_spin_splitting_coefficient_α_eV_Å": 0, "conduction_spin_splitting_meV": 0, "conduction_spin_splitting_coefficient_α_eV_Å": 0}, "measured": ["Measured: band gap 2.7 eV (powder, diffuse reflectance).", "Measured: optical gap 2.7 eV (at room temperature, from the onset of optical absorption)."], "ground_state": {"method": "r²SCAN", "program": "dft", "energy_above_hull_meV_per_atom": 0, "magnetic_order": "none"}, "notes_on_the_results": {"notes": ["Without the coupling, neither edge is a threefold level that lies clear of the other bands, so no split-off energy is given."]}, "run_times": {"this_property": ["r²SCAN+SOC single point with band energies (20 atoms, 36 k-points, with a search for the band edges): 5.3 min on 16 vCPUs (AMD EPYC)."]}}